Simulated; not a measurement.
{"formula": "CsBaPuO4", "space_group": "I4mm", "property": "altermagnetism and spin splitting", "method": {"name": "r²SCAN+U (U = 1 eV on Pu)", "program": "dft", "known_error": "Its classing of a given order agreed with a second analysis for all 137 antiferromagnets in our tests, so it is as sure as the calculated order and structure."}, "notes": ["These values belong to the calculated collinear order, which may well not be the real one, and another order would have others.", "In the calculated order, spins are opposed in half of the Pu–Pu pairs at 4.46 Å and in all at 6.31 Å. The real crystal's pattern can be another.", "The values leave out spin–orbit coupling.", "The remaining notes are on the crystal's structure and ground state.", "The moments on plutonium are the spins alone, without the orbital moment, which opposes the spin and is usually as large or larger. The real moments on plutonium, and their order, may be quite different, or they may vanish.", "r²SCAN+U can choose the wrong magnetic order, or give one to a crystal that really has none."], "caution": "The crystal's structure or ground state is in some doubt; see the notes after the results.", "values": {"is_altermagnet": false, "largest_spin_moment_within_a_sphere_μB": 2.73}, "structure": {"cell": {"a": 4.465, "c": 13.712}, "sites": [["Cs", "2a", 0, 0, 0], ["Ba", "2a", 0, 0, 0.2892], ["Pu", "2a", 0, 0, 0.6497], ["O", "2a", 0, 0, 0.5047], ["O", "2a", 0, 0, 0.795], ["O", "4b", 0, 0.5, 0.1657]], "relaxed_in": "r²SCAN+U (U = 1 eV on Pu)", "starting_structure": "a calculated one from the Alexandria database"}, "ground_state": {"method": "r²SCAN+U", "program": "dft", "energy_above_hull_meV_per_atom": 19, "magnetic_order": "antiferromagnetic"}, "notes_on_the_results": {"notes": ["It isn't an altermagnet, since a translation takes one spin's atoms to the other's, which makes the two spins' bands the same at every k-point. None of the orders that were searched is one.", "The remaining notes are on the crystal's structure and ground state.", "An order of the f orbitals strains the crystal by up to 0.4% and shifts atoms by up to 0.04 Å, which is averaged out in the structure that is given."]}}